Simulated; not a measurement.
{"formula": "MgCd2ZnTe4", "space_group": "I-4", "property": "point defect", "of": {"defect": "Zn on Mg's site"}, "method": {"name": "r²SCAN+rVV10 supercell at one k-point, searched from several starting structures in PBEsol, corrected for its size, and set against HSE06's band edges", "program": "VASP 6.6.1, with our DFT code for the band edges and the permittivity, and pydefect 0.10.1 for the correction", "known_error": "This sort of defect wasn't checked systematically, but donors' levels deeper than 0.1 eV were 0.4 eV from measured ones on average, and anion vacancies' 0.6 eV; formation energies were 0.5 eV off for Schottky and Frenkel pairs, nearly all in halides, and a like calculation of neutral oxygen vacancies was 0.8 eV off."}, "notes": ["Charges from +2 to −2 were calculated, in a supercell of 48 atoms whose images lie 11.9 Å apart. There, at one mean-value k-point, away from Γ, VASP relaxed 13 defect structures with PBEsol, and then, with r²SCAN+rVV10, the best at each charge that the defect held. A relaxation stops, often at its first step in the second functional, once it is predicted to gain under 4 meV more in the first or 8 meV in the second, and that gain is counted. One that runs out of steps may have up to 50 meV left. The size correction (after Kumagai and Oba) uses a static permittivity of 9.5 to 9.6 by axis.", "An electron that might trap itself beside it wasn't sought. Only the nearest neighbours are listed, so longer bonds may be left out.", "The remaining notes are on the crystal's structure and ground state.", "The gap in r²SCAN+rVV10 is typically 20 to 30% too narrow, by our tests.", "With spin–orbit coupling a gap in r²SCAN+rVV10 is usually too narrow, so it needn't be nearer the real one than the gap without."], "values": {"host_band_gap_eV": 2.14, "stable_charges": [0], "transition_levels": [], "formation_energy_with_fermi_level_at_valence_band_top_eV": {"0": 0.01}, "formation_energy_with_fermi_level_in_mid_gap_eV": 0.01, "growth_for_these_energies": {"favours_the_defect": "most", "chemical_potentials_from_elements_at_0_K_eV": {"Zn": -0.04, "Mg": -1.02}, "in_equilibrium_with": ["the phases into which the crystal would decompose, in its place", "solid CdTe from the Materials Project", "solid ZnTe from the Materials Project"]}}, "structure": {"cell": {"a": 6.387, "c": 12.766}, "sites": [["Mg", "2a", 0, 0, 0], ["Cd", "2b", 0, 0, 0.5], ["Cd", "2c", 0, 0.5, 0.25], ["Zn", "2d", 0, 0.5, 0.75], ["Te", "8g", 0.2345, 0.2593, 0.8711]], "relaxed_in": "r²SCAN+rVV10", "starting_structure": "a calculated one from the Open Quantum Materials Database"}, "ground_state": {"method": "r²SCAN+rVV10", "program": "our DFT code", "energy_above_hull_meV_per_atom": 8, "magnetic_order": "none"}, "notes_on_the_results": {"notes": ["Aligned by the mean electrostatic potential, HSE06's valence-band top lies 0.25 eV below r²SCAN+rVV10's, and its conduction-band bottom 0.16 eV above r²SCAN+rVV10's, whose gap is 1.74 eV with the supercell's settings. These values leave out spin–orbit coupling, which narrows the ground state's gap by 0.26 eV. Unless it is said below, a deep level stays put while those edges move, so its depth changes by that edge's shift.", "The defect is neutral at every Fermi level, with no level in the gap.", "At a charge of 0, it has 4 Te at 2.65 Å, where Mg had 4 Te at 2.77 Å.", "These energies put the crystal 8 meV per atom above its competing phases of other formulas, which is within the functional's error, so it is taken as level with them, which narrows the chemical potentials' range or fixes them."]}, "run_times": {"this_property": ["Our DFT code, r²SCAN single point, 2 runs (8 atoms): 14 s (128 k-points) and 20 s (32 k-points) on 4 vCPUs.", "Our DFT code, r²SCAN single point with band energies (8 atoms, 32 k-points, bands at 49 k-points): 5 s on 16 vCPUs (AMD EPYC).", "Our DFT code, r²SCAN single point with band energies, 2 runs (8 atoms): 6 s (75 k-points, bands at 4 k-points) and 12 s (32 k-points, bands at 13 k-points) on 4 vCPUs.", "Our DFT code, HSE06 single point with band energies (8 atoms, 32 k-points, bands at 1 k-point): 43 s on 16 vCPUs (Intel Xeon).", "Our DFT code, r²SCAN DFPT Γ-point phonons, permittivity and Born charges with their ground state (8 atoms, 75 k-points, 7×7×7 k-mesh for the density and further k-points of its own for the field's response): 3.4 min on 4 vCPUs (Intel Xeon 6975P-C).", "pydefect, finite-size charge corrections, 12 runs: 1 to 2 s each on 4 vCPUs (Intel Xeon), summing to 23 s.", "Its runs, timed or not, include those on the perfect crystal, and any on an element, but not those behind its hull of competing phases."]}}